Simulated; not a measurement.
{"formula": "Mg3Ti2Al18", "space_group": "Fd-3m", "property": "a calculation that gave no result", "of": {"calculation": "a search for hops corrected by DFT", "settings": {"ion": "Al", "by": "interstitial", "directions": 1}}, "method": {"name": "a search for hops corrected by DFT, for the crystal as relaxed in r²SCAN", "program": "UPET 0.3.1, and the DFT code"}, "structure": {"origin_choice": 2, "cell": {"a": 14.657}, "sites": [["Mg", "8a", 0.125, 0.125, 0.125], ["Mg", "16c", 0, 0, 0], ["Ti", "16d", 0.5, 0.5, 0.5], ["Al", "48f", 0.4865, 0.125, 0.125], ["Al", "96g", 0.0589, 0.0589, 0.3253]], "relaxed_in": "r²SCAN", "starting_structure": "a calculated one from the Materials Project"}, "ground_state": {"method": "r²SCAN", "program": "dft", "energy_above_hull_meV_per_atom": 0, "magnetic_order": "none"}, "notes_on_the_results": {"notes": ["No barrier is given for interstitial Al, since one candidate hop's saddle wasn't reached or wasn't sought, and the learned potential's rough energy halfway along it, 0.33 eV in this supercell, leaves open that this hop gives a lower path, once 0.05 eV is allowed for that energy's error. The search ran in the learned potential PET-MAD, in a supercell of 46 atoms that repeats every 10.4 Å, with the crystal's lattice held. The interstitial is neutral, since the crystal is a metal. As the potential relaxes it, without DFT, the interstitial can rest in several forms. Form A is spread out, with 3 Al atoms off their sites in place of 2, whose sites span 2.96 Å. Form B, which is 0.45 eV higher, is at (0.08, 0.08, 0.17), with 1 Mg at 2.43 Å and 3 Al at 2.49 Å (1 atom of Mg has moved 1.2 Å). Form C, which is 0.27 eV higher, is at (0.07, 0.18, 0.57), with 6 Al at 2.43 to 2.71 Å and 3 Ti at 2.92 Å. Form D, which is 0.44 eV higher, is spread out, with 3 Al atoms off their sites in place of 2, whose sites span 2.78 Å. In r²SCAN, with the potential's correction for the cell's size, form A is the lowest, and form D is 0.53 eV higher. Energies are counted from the interstitial's lowest form, and the potential's values, with the same correction for the cell's size, are in brackets. Those values, all of the potential's other figures below and the lengths of the hops come from structures that the potential relaxed and DFT didn't. The interstitial's hop calculated in r²SCAN is one from form A to form D, in which 3 atoms move together, by 1.60, 0.87 and 0.83 Å, with its saddle at 0.53 eV (0.45). The potential's own energies, on structures that it relaxed and DFT didn't, give 0.45 eV. Taken as they stand, DFT's give a path in all three directions at 0.53 eV, which includes −0.08 eV for the cell's size, from structures that the potential relaxed and DFT didn't. That figure is at best an upper limit, and doesn't count as a value. The path also needs 1 other kind of hop, with a lower saddle, which only the potential calculated. In the supercell the potential has 0.52 eV for the saddle that limits its own easiest path, and on the same structures, with no atom moved, a second potential, PET-OMat, has 0.64 eV."]}, "run_times": {"this_calculation": ["The learned potential PET-MAD, relaxations and nudged elastic bands for an interstitial's hops, then single points of the smaller cell in PET-OMat (47 atoms, at least 5 paths, minima and saddles relaxed again with 277 atoms): 4.8 min on 16 vCPUs (AMD EPYC).", "The learned potential PET-MAD, finite-difference Hessian to precondition DFT's steps, 3 runs (47 atoms): 37 to 42 s each on 4 vCPUs (AMD EPYC), summing to 2.0 min.", "r²SCAN single point, 6 runs (47 atoms, 4×4×4 k-mesh): 16 to 46 s each on 16 vCPUs, summing to 3.1 min.", "Together these used 2.2 vCPU-hours."]}}